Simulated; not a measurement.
{"formula": "Sc3InS", "space_group": "Pnma", "property": "orbital make-up of the electronic states", "method": {"name": "r²SCAN, with Löwdin's projections of the states", "program": "our DFT code", "known_error": "In our tests on 61 crystals, our DFT code and VASP agreed within 0.05 eV on a centre and 1 point on a share nine times in ten, but another choice of orbitals often changes a share by 10 to 60% of itself, and typically moves a centre by 0.1 eV, or by 0.3 for an early metal's d and 0.7 for a metal's p."}, "notes": ["Our DFT code projects the states on free atoms' orbitals, made orthogonal by Löwdin's method, and our own script averages over energy, so counts and shares are approximate.", "A shell's centre is the mean energy of the middle 80% of its filled states, over all its element's atoms, and its marks are the means around their 10% and 90% points. Its count includes its share of the bonds, so a formally empty shell has one too.", "Energies are from the Fermi level, and states are counted down to −17 eV. A shell may have gaps between its marks, so its centre is a mean and needn't be a level. Weight in a distant band can pull a mark far out, and the centre too.", "Densities of states are of both spins, and are converged to about 5%, except beside narrow peaks and in dips. Those at the Fermi level are averaged over about 0.1 eV, so beside a steep edge they take in its tail.", "The rest of the states lies in shells that aren't named, such as most elements' outer s, or in no orbital, as between the atoms. Most metals' empty p shells aren't projected on, so their neighbours' counts and shares take in part of that weight.", "The d shell of Sc is wide enough to take in part of the neighbours' states, so its weight in the filled states and at the Fermi level can be too high.", "These states are calculated without spin–orbit coupling, which would split In 5p."], "caution": "The crystal's structure or ground state is in some doubt; see the notes after the results.", "structure": {"cell": {"a": 8.398, "b": 3.658, "c": 13.86}, "sites": [["Sc", "4c", 0.034, 0.25, 0.1126], ["Sc", "4c", 0.1651, 0.25, 0.5054], ["Sc", "4c", 0.2938, 0.25, 0.7839], ["In", "4c", 0.4257, 0.25, 0.1705], ["S", "4c", 0.156, 0.25, 0.9437]], "relaxed_in": "r²SCAN", "starting_structure": "a calculated one from the Alexandria database"}, "values": {"filled_shells": {"Sc 3d": {"electrons_per_atom": 1.9, "centre_eV": -1.91, "lower_mark_eV": -6.4, "upper_mark_eV": -0.3}, "In 5s": {"electrons_per_atom": 1.3, "centre_eV": -5.82, "lower_mark_eV": -7.1, "upper_mark_eV": -4.0}, "In 5p": {"electrons_per_atom": 2.8, "centre_eV": -1.85, "lower_mark_eV": -4.3, "upper_mark_eV": -0.9}, "S 3p": {"electrons_per_atom": 4.7, "centre_eV": -5.52, "lower_mark_eV": -6.6, "upper_mark_eV": -4.4}}, "states_at_the_fermi_level_per_eV_per_atom": 0.62, "mean_states_per_eV_per_atom_in_ranges_from_the_fermi_level": {"−1.5 to 0 eV": 0.66, "−0.3 to 0 eV": 0.45, "0 to 0.3 eV": 0.95, "0 to 1.5 eV": 0.84}, "shares_at_the_fermi_level_percent": {"Sc 3d": 84, "In 5p": 5, "S 3p": 1, "the rest": 10}, "states_at_the_fermi_level_per_eV_per_atom_of_its_element": {"Sc 3d": 0.86, "In 5s": 0.009, "In 5p": 0.16, "S 3p": 0.035}}, "ground_state": {"method": "r²SCAN", "program": "our DFT code", "energy_above_hull_meV_per_atom": 7, "magnetic_order": "antiferromagnetic", "kind_of_order_is_decided_in_this_method": false}, "notes_on_the_results": {"notes": ["Within 1.5 eV of the Fermi level the density of states, per eV and atom and averaged over about 0.1 eV, is highest (1.02) at +1.30 eV. Within 1.5 eV of the Fermi level it is lowest (0.43) at −0.15 eV.", "The remaining notes are on the crystal's structure and ground state.", "The magnetic order is undecided, since the lowest states are too close to rank with confidence. Only some starts reach its moments, and DFT often gives such a metal moments that the real one lacks, so this one's may not be real."]}, "run_times": {"this_property": ["Our DFT code, r²SCAN single point with density of states, 2 runs (20 atoms, 150 k-points, 720-point k-mesh for the density of states, spin-polarised): 4.1 to 6.3 min each on 16 vCPUs (AMD EPYC)."]}}